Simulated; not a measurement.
{"formula": "RbKUCl6", "space_group": "P-31c", "property": "refractive index and optical absorption", "method": {"name": "r²SCAN+U by independent particles, moved to HSE06's gap, without excitons, local fields, phonons or spin–orbit coupling", "program": "dft", "known_error": "We have no test on magnets, and in our tests on 54 other crystals with direct gaps over 1.2 eV, it missed the refractive index measured below the gap by 3% on average."}, "notes": ["In a magnet one shift for all transitions is crude, and those within an ion's own shell, which colour many such crystals, are missing. With uranium, spin–orbit coupling could lower the edge by anything from almost nothing to about 1.2 eV, and no value from this spectrum is corrected for that. If p, d or f levels of uranium form a band edge, spin–orbit coupling mixes them, which can brighten a weak or forbidden transition, though not one that parity forbids. r²SCAN+U misplaces the f levels of uranium, so the transitions from or to them are unreliable.", "Spin–orbit coupling, which is left out, splits a partly filled f shell, and may change the gap and this spectrum markedly.", "The onsets share the error of HSE06's gap. We have no test on such magnets, and in our tests on four magnetic dioxides of actinides HSE06 missed the measured gap by 0.3 eV on average.", "The remaining notes are on the crystal's structure and ground state.", "The ground state's moments on uranium are the spins alone, without the orbital moments that spin–orbit coupling brings. The real moments on uranium, and their order, may be quite different, or they may vanish.", "In our tests on UO₂, CeO₂ and CeF₃, the gap in r²SCAN+U was about 1 to 3 eV too narrow (against the measured gaps in Chen and Kaltsoyannis, J. Phys. Chem. C 126, 11426, 2022; Lukens et al., Chemical Science, 2023; and Itoh et al., Journal of Luminescence, 2009).", "With spin–orbit coupling a gap in r²SCAN+U is usually too narrow, so it needn't be nearer the real one than the gap without.", "r²SCAN+U can choose the wrong magnetic order, or give one to a crystal that really has none."], "caution": "The crystal's structure or ground state is in some doubt; see the notes after the results.", "structure": {"cell": {"a": 7.698, "c": 12.971}, "sites": [["Rb", "2b", 0, 0, 0], ["K", "2c", "1/3", "2/3", 0.25], ["U", "2d", "2/3", "1/3", 0.25], ["Cl", "12i", 0.0486, 0.3904, 0.6329]], "relaxed_in": "r²SCAN+U (U = 1 eV on uranium)", "starting_structure": "a calculated one from the Alexandria database"}, "values": {"refractive_index_at_long_wavelengths": 1.59, "electronic_permittivity": 2.52, "refractive_index_at_589_nm": 1.61, "refractive_index_at_589_nm_by_polarisation": {"across c": 1.61, "along c": 1.6}, "birefringence_at_long_wavelengths": 0.013, "birefringence_at_589_nm": 0.015, "abbe_number": 37, "onset_of_direct_absorption_at_1_per_μm_eV": 4.85, "onset_above_band_gap_eV": 1.52, "onset_of_direct_absorption_at_10_per_μm_eV": 4.99, "direct_absorption_at_589_nm_per_μm": 0, "efficiency_of_an_ideal_solar_cell_0.5_μm_thick_by_direct_absorption_percent": 0.1}, "ground_state": {"method": "r²SCAN+U", "program": "dft", "energy_above_hull_meV_per_atom": 16, "magnetic_order": "ferromagnetic", "kind_of_order_is_decided_in_this_method": false}, "notes_on_the_results": {"notes": ["Every transition is moved up by 1.40 eV, which makes the least direct gap 3.33 eV, as in HSE06. That is also its band gap.", "The transition across r²SCAN+U's least direct gap, at M, is forbidden or nearly so: its Kane energy 2|p|²/m is under 0.01 eV. The first transition at that point whose mean Kane energy is 1 eV or more lies 2.61 eV higher.", "Direct absorption that is under 1 per μm, but can still matter in a thick piece, begins at the least direct gap of 3.33 eV.", "The polarisations' onsets lie close together: their spread, from where one reaches 1 per μm to where all do, is 0.01 eV.", "Up to 10 eV, the mean ε₂, smoothed by 0.1 eV, has 7 peaks, of which the lowest in energy and the most prominent are 0.53 at 5.0 eV, 1.7 at 6.0 eV, 1.7 at 6.8 eV and 3.7 at 8.0 eV.", "The remaining notes are on the crystal's structure and ground state.", "The magnetic order is undecided, since the lowest states are too close to rank with confidence. The spins lie 7.7 Å or more apart and hardly couple, so they would be paramagnetic at all but the lowest temperatures."]}, "run_times": {"this_property": ["HSE06 single point with band energies (18 atoms, 12 k-points, bands at 2 k-points, spin-polarised): 5.8 min on 16 vCPUs (Intel Xeon).", "HSE06 single point with band energies (18 atoms, 12 k-points, bands at 2 k-points, spin-polarised): 2.2 min on 32 vCPUs (Intel Xeon).", "PBEsol+U single point, 2 runs (18 atoms, 2×2×2 k-mesh, spin-polarised): 27 to 33 s each on 4 vCPUs (Intel Xeon).", "PBEsol+U search for the lowest filling of the orbitals (18 atoms, 2×2×2 k-mesh, spin-polarised, light settings): 1.9 min on 4 vCPUs (Intel Xeon).", "r²SCAN+U single point with independent-particle optics, 2 runs (18 atoms, 75 k-points, spin-polarised): 47 s (1 k-point for the optics, 62 empty bands) and 13 min (136 empty bands, k·p interpolation between the k-points) on 16 vCPUs (Intel Xeon).", "Together these used 6.6 vCPU-hours."]}}